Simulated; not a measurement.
{"formula": "AlN", "space_group": "Fm-3m", "property": "point defect", "of": {"defect": "P on N's site"}, "method": {"name": "r²SCAN supercell at one k-point, searched from several starting structures in PBEsol, corrected for its size, and set against HSE06's band edges", "program": "VASP 6.6.1, with our DFT code for the band edges and the permittivity, our DFT code for the search for higher spins, and pydefect 0.10.1 for the correction", "known_error": "This sort of defect wasn't checked systematically, but donors' levels deeper than 0.1 eV were 0.4 eV from measured ones on average, and anion vacancies' 0.6 eV; formation energies were 0.5 eV off for Schottky and Frenkel pairs, nearly all in halides, and a like calculation of neutral oxygen vacancies was 0.8 eV off."}, "notes": ["Aligned by the mean electrostatic potential, HSE06's valence-band top lies 0.67 eV below r²SCAN's, and its conduction-band bottom 0.14 eV below r²SCAN's, whose gap is 5.53 eV with the supercell's settings. Unless it is said below, a deep level stays put while those edges move, so its depth changes by that edge's shift.", "N₂ is taken as no richer than at 1000 K and 1 bar, and all else is at 0 K.", "The remaining notes are on the crystal's structure and ground state.", "A real form can lie above another if it is made at high pressure or temperature. DFT can also misrank two forms, as r²SCAN puts rutile above anatase, and hcp Co above bcc.", "The gap in r²SCAN is typically 20 to 30% too narrow, by our tests."], "caution": "Some of these results are doubtful; see the notes after them.", "values": {"host_band_gap_eV": 6.06, "stable_charges": null, "transition_levels": [{"charges": "+2/+1", "above_valence_band_eV": null, "below_conduction_band_eV": null}, {"charges": "+1/0", "above_valence_band_eV": null, "below_conduction_band_eV": null}], "formation_energy_with_fermi_level_at_valence_band_top_eV": {"+2": null, "+1": null, "0": 5.63, "-1": 11.74, "-2": 18.17}, "formation_energy_with_fermi_level_in_mid_gap_eV": 5.63, "growth_for_these_energies": {"favours_the_defect": "most", "chemical_potentials_from_elements_at_0_K_eV": {"P": 0.0, "N": -1.43}, "in_equilibrium_with": ["solid AlP from the Materials Project"]}, "unpaired_electrons": {"+2": null, "+1": 1, "0": 0}}, "structure": {"cell": {"a": 4.038}, "sites": [["Al", "4a", 0, 0, 0], ["N", "4b", 0.5, 0.5, 0.5]], "relaxed_in": "r²SCAN", "starting_structure": "a calculated one from the Materials Project"}, "ground_state": {"method": "r²SCAN", "program": "our DFT code", "energy_above_hull_meV_per_atom": 169, "magnetic_order": "none"}, "notes_on_the_results": {"notes": ["Charges from +4 to −4 were calculated, in a supercell of 78 atoms whose images lie 9.5 Å apart. There, at one mean-value k-point, away from Γ, VASP relaxed 33 defect structures with PBEsol, and then, with r²SCAN, the best at each charge that the defect held. A relaxation stops, often at its first step in the second functional, once it is predicted to gain under 4 meV more in the first or 8 meV in the second, and that gain is counted. One that runs out of steps may have up to 50 meV left. The size correction (after Kumagai and Oba) uses a static permittivity of 17.9.", "No negative state was found to be stable in the gap (though the crossing (0/−1) lies only 0.05 eV inside the conduction band). It isn't clear whether one of its orbitals shifts with a band edge from r²SCAN to HSE06, which leaves its level (+3/+2) unsettled.", "At a charge of 0, it has 6 Al at 2.19 Å, where N had 6 Al at 2.02 Å. At a charge of +1, with one unpaired electron, it has 6 Al at 2.21 Å, where N had 6 Al at 2.02 Å. At a charge of +2, with two unpaired electrons, it has 6 Al at 2.22 to 2.24 Å, where N had 6 Al at 2.02 Å. At a charge of +3, with three unpaired electrons, it has 6 Al at 2.24 Å, where N had 6 Al at 2.02 Å.", "Where a closed shell's last filled and first empty orbitals lay close in energy and were at least partly localised, our DFT code relaxed it in r²SCAN both without spin and as a triplet. For the charge of +4, where they lay 0.38 eV apart, the triplet was then relaxed in VASP too, and there it lies 0.63 eV higher than the closed shell once the spread carriers have moved with the band edges (0.04 eV lower before). So the spin at +4 is unsure in r²SCAN. For the charge of +2, where they lay 0.19 eV apart, the triplet was then relaxed in VASP too, and there it lies 0.14 eV lower than the closed shell, and so takes its place. So the spin at +2 is unsure in r²SCAN. For the charge of −2, where they lay 0.14 eV apart, the triplet lies 0.11 eV higher than the closed shell once the spread carriers have moved with the band edges (0.17 eV lower before). So the spin at −2 is unsure in r²SCAN. No state with opposed spins and no net moment was sought.", "The following capture's numbers are only for information, and aren't settled, since the energy of one of its two charges isn't. At a charge of +1 the defect can capture an electron from the conduction-band bottom, which frees 5.17 eV. The atoms then move, by 0.6 amu^½ Å in mass-weighted distance, and give 0.55 eV to phonons, so the emission peaks at 4.62 eV. Of that relaxation, 0.31 eV is the correction for the cell's size, mostly for the ions' polarisation beyond it. The motion and its forces are only those within the cell. By the forces that set off that motion, the phonons' mean energy is 86 meV. That makes the band 0.51 eV wide at half its height in the cold, and 0.53 eV at 300 K. The classical barrier to capture and the Huang–Rhys factor are too sensitive to the small forces that were left on the initial structure to be given. Any error in HSE06's gap passes into these energies. Stiff modes rule the phonons' mean energy, so a Huang–Rhys factor made from it would be a lower bound. In our tests in GaN, this method's emission peaks were 0.15 to 0.9 eV too low.", "This method gives each carrier all of its band edge's move from r²SCAN to HSE06, or none of it, though a carrier may really take a part. Carriers that several atoms near the defect share are given none, which may leave the calculated state too low at a charge of +4, +3, +2 and +1. So the energy at a charge of +4, +3, +2 or +1 turns on that, and isn't settled. That leaves the list of stable charges and the levels (+3/+2), (+2/+1) and (+1/0) unsettled.", "The energy at a charge of +3 turns on whether one of its orbitals shifts with a band edge from r²SCAN to HSE06, so neither that nor its levels are settled. Whether a charge more positive than +2 is stable isn't known, since that turns on an energy that this method can't give.", "These numbers aren't settled, and are only for information. The charges that came out stable are +3, +2, +1 and 0. With the Fermi level at the valence-band top, the formation energy came out at 4.10 eV at a charge of +4, 3.75 eV at +3, 4.11 eV at +2 and 4.74 eV at +1. Counted from the valence-band top, the runs put the level (+3/+2) at 0.36 eV, the level (+2/+1) at 0.63 eV and the level (+1/0) at 0.89 eV.", "With the Fermi level at the valence-band top, the formation energy is 25.06 eV at a charge of −3 and 32.25 eV at −4. By these runs those charges are never stable, and in a larger cell the defect may not keep them.", "At a charge of −2, where it isn't stable, the last carriers may be the band's own, which only so small a cell holds near the defect. Each charge's spin was chosen at a k-point that splits degenerate levels, and in PBEsol unless another came close there or a triplet was run as above, so a higher one may be the true one. An electron that might trap itself beside it wasn't sought. Only the nearest neighbours are listed, so longer bonds may be left out. HSE06 often makes so wide a gap too narrow, by a few tenths of an eV or, in the widest, by over 2 eV, so levels may lie further from one edge or both than is given, and one just inside the true gap may be missed. The edges' error also passes into the formation energies of charged states, and of those with a shallow or localised carrier.", "The remaining notes are on the crystal's structure and ground state.", "The crystal lies 169 meV per atom above another structure of this formula, a measured one (COD 9008860) in space group P6_3mc."]}, "run_times": {"this_property": ["Our DFT code, r²SCAN single point (2 atoms, 8×8×8 k-mesh): 4 s on 4 vCPUs (Intel Xeon).", "Our DFT code, HSE06 single point with band energies (2 atoms, 7×7×7 k-mesh, bands at 1 k-point): 4 s on 16 vCPUs (AMD EPYC).", "Our DFT code, r²SCAN single point with band energies (2 atoms, 10×10×10 k-mesh, bands at 4 k-points): 2 s on 4 vCPUs (AMD EPYC).", "Our DFT code, r²SCAN DFPT Γ-point phonons, permittivity and Born charges with their ground state (2 atoms, 8×8×8 k-mesh, further k-points of its own for the field's response): 5 s on 4 vCPUs (AMD EPYC).", "pydefect, finite-size charge corrections, 50 runs: 2 to 5 s each on 4 vCPUs, summing to 2.3 min.", "Our DFT code, r²SCAN relaxation of a supercell's atoms, to compare its spins, 6 runs (78 atoms, 1 k-point): from 27 s (3 steps) to 3.0 min (spin-polarised, 4 steps) on 4 vCPUs (Intel Xeon), summing to 8.6 min.", "Its runs, timed or not, include those on the perfect crystal, and any on an element, but not those behind its hull of competing phases."]}}